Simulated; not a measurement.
{"series": "Loss of X from Hf(NH2)X3 as a radical, in the gas", "what_changes": "the ligand X", "about": "These values are gathered from the members' own records, and the series may have further members that aren't given here. A pair of members is compared in the methods that have both. The methods disagree on it if two put it in opposite orders, each by more than any stated margin, and it's otherwise too close to tell if one is within that margin. Signs are counted likewise. A percentage is null where the mean size is within the margin. Agreement between methods doesn't show that they're right.", "quantities": [{"quantity": "the reaction's enthalpy at 298 K, in kJ/mol", "methods_and_checks": ["Single points, in Gaussian bases, on PBE0-D3(BJ) structures, with shared vibrational and spin–orbit terms. CCSD(T) is in a triple-zeta basis, with MP2's correction to quadruple zeta. A member may never have been made. The check that follows covers only the members that are marked as within it. On 30 measured transition metals' bond enthalpies (nearly all to F, Cl or methyl, and none of them to Zr or Hf), ωB97M-V is off by a mean of 18 kJ/mol (4.8%), and passes the marks that were set beforehand."], "members": [{"member": "HfCl3(NH2) (X = Cl)", "ωB97M-V": 508.6, "PBE0-D3(BJ)": 502.3, "r²SCAN-D4": 506.8, "ωB97M(2)": 506.0, "CCSD(T)": 504.6}, {"member": "Hf(NH2)(NMe2)3 (X = NMe2, dimethylamido)", "ωB97M-V": 390.1, "PBE0-D3(BJ)": 369.4, "r²SCAN-D4": 359.5, "ωB97M(2)": 394.5, "CCSD(T)": 392.7}, {"member": "Hf(NH2)(OMe)3 (X = OMe, methoxo)", "ωB97M-V": 483.3, "PBE0-D3(BJ)": 462.4, "r²SCAN-D4": 459.5, "ωB97M(2)": 486.4, "CCSD(T)": 496.4}], "agreement": {"margin": 4.0, "all methods": {"on_each_member's_sign": {"agree": 3, "disagree": 0}, "on_each_pair's_order": {"agree": 3, "disagree": 0}}, "PBE0-D3(BJ) against ωB97M-V": {"on_each_member's_sign": {"agree": 3, "disagree": 0}, "on_each_pair's_order": {"agree": 3, "disagree": 0}, "mean_difference": -16.0, "mean_absolute_difference_as_percent_of_the_mean_size": 3.5, "mean_absolute_difference_in_changes_between_members_as_percent_of_their_mean_size": 12.3}, "r²SCAN-D4 against ωB97M-V": {"on_each_member's_sign": {"agree": 3, "disagree": 0}, "on_each_pair's_order": {"agree": 3, "disagree": 0}, "mean_difference": -18.7, "mean_absolute_difference_as_percent_of_the_mean_size": 4.1, "mean_absolute_difference_in_changes_between_members_as_percent_of_their_mean_size": 24.3}, "ωB97M(2) against ωB97M-V": {"on_each_member's_sign": {"agree": 3, "disagree": 0}, "on_each_pair's_order": {"agree": 3, "disagree": 0}, "mean_difference": 1.63, "mean_absolute_difference_as_percent_of_the_mean_size": 0.7, "mean_absolute_difference_in_changes_between_members_as_percent_of_their_mean_size": 5.9}, "CCSD(T) against ωB97M-V": {"on_each_member's_sign": {"agree": 3, "disagree": 0}, "on_each_pair's_order": {"agree": 3, "disagree": 0}, "mean_difference": 3.9, "mean_absolute_difference_as_percent_of_the_mean_size": 1.4, "mean_absolute_difference_in_changes_between_members_as_percent_of_their_mean_size": 14.4}}}, {"quantity": "the length of the bond that breaks, in Å", "methods_and_checks": ["Relaxed in PBE0-D3(BJ), in the DFT code. On 33 measured gas-phase bond lengths, PBE0-D3(BJ) is off by a mean of 0.009 Å (0.5%), and passes the marks that were set beforehand."], "members": [{"member": "HfCl3(NH2) (X = Cl)", "PBE0-D3(BJ)": 2.327}, {"member": "Hf(NH2)(NMe2)3 (X = NMe2, dimethylamido)", "PBE0-D3(BJ)": 2.036}, {"member": "Hf(NH2)(OMe)3 (X = OMe, methoxo)", "PBE0-D3(BJ)": 1.919}]}]}